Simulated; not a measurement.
{"formula": "Ni14AlSb", "space_group": "P4/mmm", "property": "plasma frequency and Fermi velocity", "method": {"name": "r²SCAN", "program": "The DFT code and BoltzTraP2 26.3.1", "known_error": "In our tests on 28 metals, its plasma frequencies missed the measured ones by 13% in the median and were mostly too high, most of all in the magnets Fe and FeSn, at 1.7 and 2.6 times the measured."}, "notes": ["BoltzTraP2 interpolated the bands from 700 irreducible k-points. The sums over the Fermi surface are at 300 K, without spin–orbit coupling. The plasma frequency is Drude's, unscreened. All electrons are taken to have one mean free path λ, which isn't calculated. Correlations that make electrons heavier are left out.", "These are the figures of the magnetic order that is given, and can change much with that order.", "The remaining notes are on the crystal's structure and ground state.", "r²SCAN can give a metal moments that are too large, or that the real one lacks, and can choose the wrong order."], "caution": "The crystal's structure or ground state is in some doubt; see the notes after the results.", "values": {"plasma_frequency_eV": 3.63, "rms_fermi_velocity_1e5_m_per_s": 2.24, "resistivity_times_mean_free_path_1e-16_ohm_m2": 11.3, "lowest_plasma_frequency_eV": 3.4, "highest_plasma_frequency_eV": 3.74, "resistivity_times_mean_free_path_along_best_axis_1e-16_ohm_m2": 10.9, "resistivity_times_mean_free_path_along_worst_axis_1e-16_ohm_m2": 12.3, "spin_polarisation_of_current_percent": 36}, "structure": {"cell": {"a": 5.036, "c": 7.056}, "sites": [["Ni", "1a", 0, 0, 0], ["Ni", "1c", 0.5, 0.5, 0], ["Ni", "2e", 0, 0.5, 0.5], ["Ni", "2f", 0, 0.5, 0], ["Ni", "8r", 0.2459, 0.2459, 0.2389], ["Al", "1b", 0, 0, 0.5], ["Sb", "1d", 0.5, 0.5, 0.5]], "relaxed_in": "r²SCAN", "starting_structure": "a calculated one from the Alexandria database"}, "ground_state": {"method": "r²SCAN", "program": "dft", "energy_above_hull_meV_per_atom": 45, "magnetic_order": "ferromagnetic", "kind_of_order_is_decided_in_this_method": false}, "notes_on_the_results": {"notes": ["The plasma frequency is 3.74 eV in the ab plane and 3.40 along c, with a root mean square of 3.63.", "The resistivity times λ is 10.9 × 10⁻¹⁶ Ω m² in the ab plane and 12.3 along c, with a harmonic mean of 11.3.", "The mean plasma frequency is 2.99 eV for the majority spin and 2.06 eV for the minority spin, which add in squares. In these sums the two spins have 0.13 and 0.99 states per eV and atom, with root-mean-square velocities of 5.44 and 1.35 × 10⁵ m/s. With one relaxation time, the current's spin polarisation is 36%, in favour of the majority spin.", "The remaining notes are on the crystal's structure and ground state.", "The magnetic order is undecided, since the lowest states are too close to rank with confidence."]}, "run_times": {"this_property": ["r²SCAN single point with band energies, 12 runs (16 atoms, 1,176 k-points, spin-polarised): from 30 s (bands at 50 k-points) to 73 s (bands at 160 k-points) on 16 vCPUs (AMD EPYC), summing to 11 min.", "BoltzTraP2, band interpolation and Boltzmann transport, 4 runs (16 atoms, 27 bands): from 8 s (120 irreducible k-points) to 15 s (700 irreducible k-points) on 4 vCPUs, summing to 44 s.", "Together these used 2.9 vCPU-hours."]}}